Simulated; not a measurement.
{"capacitor": "A film of wurtzite Al₀.₆₇Sc₀.₃₃N (0001), 8 cation planes thick, at the polar bulk's lattice, between Al(111) electrodes, with 1/3 H added for each outermost cation at the top face", "model": "It's a periodic stack at 0 K, which starts as one domain with abrupt, coherent interfaces, though the search may move their outermost anions. One slab of the electrode joins the film's top to the next image's bottom, which shorts the capacitor. The cell's area is 27.6 Å², each plane has 3 of the film's cations, and the electrodes are strained onto it. The alloy is one ordered arrangement, with the same composition in every layer, and its rarer cations in zigzag chains of neighbours across the film, so its gap can differ from a random alloy's. Unless a change is named, the film starts stoichiometric, in whole bilayers. Polarisation is counted from the flat, layered form's, so it points to the metal-polar face.", "method": "Plane-wave PAW DFT in VASP 6.6.1 at 520 eV, with 6 irreducible k-points, Gaussian smearing of 0.15 eV and no spin. For each face the learned potential PET-MAD proposed structures, from a basin-hopping search of the registry and the outermost atoms' places, at one orientation of the electrode. Where it found several low ones, they were ranked by three DFT steps each, in a film of 6 cation planes whose middle was held as in the bulk. The whole stack's atoms and its third cell vector were then relaxed in r²SCAN+rVV10, with PET-MAD proposing the steps. Every other method is a single point on that structure. A barrier is the distance from the Fermi level to the film's band edge, extrapolated to its outermost cations along the straight line of the electrostatic potential at its middle's atoms, whose slope is the field. In a polar (001) fluorite that line is fitted with a tail from each face, which falls to 31% a plane, so its field is the one that the middle would have without the faces' distortions. r²SCAN+rVV10's edges are those of a crystal that repeats the film's middle, on a Γ-centred mesh and without spin–orbit coupling. Each other method's edges are those, moved by its difference from r²SCAN+rVV10 in the bulk. r²SCAN+rVV10, PBEsol, LDA and RPBE, whose gaps are too small, are each self-consistent in the whole stack, as is TASK, whose gap is wider. The values with HSE06's edges keep r²SCAN+rVV10's potential and Fermi level in the stack. The polarisation is the Berry phase of the crystal that repeats the middle, and the displacement field adds the electrons' response to the film's field, by PBEsol's optical permittivity. A layer's offset is null where it lacks a fifth or more of the bulk's anions. A contact is a pair within 1.2 times the sum of its covalent radii, and isn't a bond where anions lie between two metals.", "known_errors": "These ideal interfaces miss our marks against measured ones, which are rough, oxidised and full of defects. Our 52 barriers with HSE06's edges are a mean of 0.6 eV (28%) off, counting three that we couldn't calculate as wholly wrong, and their changes between electrodes 0.47 eV (94%), with 71% of signs right. In GaN the Fermi level always came out too near the valence band, by up to 1.2 eV. In our own tests, HSE06 in the whole stack differed from its edges alone by a mean of 0.15 eV, and by up to 0.7 (25%). An electrode twice as thick moved two stacks' barriers by up to 0.07 eV (3%), and Quantum ESPRESSO matched VASP's PBEsol barriers to a mean of 0.01 eV (under 1%). The barriers' changes on switching also miss our mark. Eight are a mean of 0.7 eV (130%) from measured ones, which is worse than guessing no change. SrRuO₃'s screening length on BaTiO₃ is 2.1 and 3.4 times two measured ones. An electrode twice as thick moved two stacks' changes by 0.05 eV (14 and 10%). The four built-in voltages that we checked against measurements were a mean of 1.3 V (about 190%) off, and two had the wrong sign. These energies have no measured values to be checked against. Faces of nearly the same energy can have very different barriers, and the search can miss a lower one. Between HfO₂, Hf₀.₅Zr₀.₅O₂ and ZrO₂ on one electrode, beyond the usual shift between those films, 30% of the barriers differed by over 0.25 eV (14% of their mean), and the worst by 2.5 eV, which can reverse the change on switching. So such a difference may come from the face that was found, and not from the film or electrode.", "numerical_checks": {"polarised_upwards": "The relaxation took 6 DFT points, and left a largest force of 0.023 eV/Å. A single point with spin ended with no moment over 0.05 µB. A finer k-mesh moves PBEsol's barriers by up to 0.004 eV (0.1% of its gap), and the voltage across the film from 0.041 to 0.048 V (by 17%).", "polarised_downwards": "The relaxation took 4 DFT points, and left a largest force of 0.020 eV/Å. A single point with spin ended with no moment over 0.05 µB. A finer k-mesh moves PBEsol's barriers by up to 0.072 eV (2.6% of its gap), and the voltage across the film from -0.129 to -0.159 V (by 23%)."}, "doubts": ["Some of these results are doubtful; see the notes after them."], "the_film's_bulk": {"lattice": "stress-free", "atoms_in_its_cell": 12, "that_cell's_r²SCAN+rVV10_edges_A": [5.636, 5.657, 4.96], "angles_deg": [90.0, 90.0, 119.9], "gaps_eV": {"r²SCAN+rVV10": 3.28, "PBEsol": 2.8, "LDA": 2.75, "RPBE": 2.94, "TASK": 3.93, "HSE06": 4.2}, "the_polar_phase's_r²SCAN+rVV10_polarisation_across_the_film_uC_per_cm2": 106.3, "its_PBEsol_optical_permittivity": 5.7}, "the_electrodes": {"crystal": "fcc Al", "face": "Al(111)", "r²SCAN+rVV10_bulk_a_b_c_A": [3.984, 3.984, 3.984], "principal_strains_to_fit_the_film_percent": [0.5, 0.0], "atomic_planes": 5, "atoms_in_its_first_plane": {"Al": 4}}, "on_switching": {"about": "Each polarity has its own lowest interfaces, so these include any change in their bonding or registry, which a real electrode may not follow. The effective screening length is ε₀ times the barrier's change over the displacement field's, and is negative where that bonding outweighs the imperfect screening.", "the_bottom_electrode": {"electron_barrier_with_the_polarisation_pointing_away_less_towards_it_eV": {"r²SCAN+rVV10": -0.35, "PBEsol": -0.3, "LDA": -0.29, "RPBE": -0.31, "TASK": -0.4, "the_methods_agree_in_sign": "yes", "PBEsol_on_a_finer_k-mesh": -0.26}, "r²SCAN+rVV10_effective_screening_length_A": -0.014}, "the_top_electrode": {"electron_barrier_with_the_polarisation_pointing_away_less_towards_it_eV": {"r²SCAN+rVV10": 0.1, "PBEsol": 0.13, "LDA": 0.15, "RPBE": 0.11, "TASK": 0.05, "the_methods_agree_in_sign": "too close to tell", "PBEsol_on_a_finer_k-mesh": 0.05}, "r²SCAN+rVV10_effective_screening_length_A": 0.004}, "built-in_voltage_as_the_top's_electron_barrier_less_the_bottom's_interpolated_to_no_displacement_field_V": {"r²SCAN+rVV10": -0.05, "PBEsol": -0.04, "LDA": -0.04, "RPBE": -0.04, "TASK": -0.07, "the_methods_agree_in_sign": "too close to tell"}, "mean_of_the_two_electron_barriers_upwards_less_downwards_eV": {"r²SCAN+rVV10": -0.22, "PBEsol": -0.21, "LDA": -0.22, "RPBE": -0.21, "TASK": -0.22, "the_methods_agree_in_sign": "yes"}, "energy_polarised_upwards_less_downwards_J_per_m2": {"r²SCAN+rVV10": -0.09, "PBEsol": -0.01, "LDA": -0.01, "RPBE": -0.05, "the_methods_agree_in_sign": "too close to tell", "PBEsol_on_a_finer_k-mesh": -0.01}, "r²SCAN+rVV10_voltage_on_the_top_electrode_that_would_make_both_equally_stable_to_first_order_V": 0.04}, "what_the_change_does": {"about": "These are against the same capacitor with no change. The changed face was searched afresh, so they include any change in its reconstruction or registry, which can outweigh a small change's own effect. The H comes from H₂ at 0 K, with no zero-point energy or correction of the molecule's binding.", "without_the_change": "It stays polar, with 101% of the bulk's polarisation across its middle.", "polarised_upwards": {"outcome": "It stays polar, with 100% of the bulk's polarisation across its middle.", "shift_of_the_top's_electron_barrier_eV": {"r²SCAN+rVV10": -0.23, "PBEsol": -0.22, "LDA": -0.22, "RPBE": -0.21, "TASK": -0.23, "the_methods_agree_in_sign": "yes"}, "energy_of_the_change_eV_for_each_atom_added": {"r²SCAN+rVV10": -0.12, "PBEsol": 0.04, "LDA": -0.12, "RPBE": 0.2, "the_methods_agree_in_sign": "no", "PBEsol_on_a_finer_k-mesh": 0.05}}, "polarised_downwards": {"outcome": "It stays polar, with 101% of the bulk's polarisation across its middle.", "shift_of_the_top's_electron_barrier_eV": {"r²SCAN+rVV10": 0.04, "PBEsol": 0.04, "LDA": 0.05, "RPBE": 0.04, "TASK": 0.02, "the_methods_agree_in_sign": "too close to tell"}, "energy_of_the_change_eV_for_each_atom_added": {"r²SCAN+rVV10": 0.04, "PBEsol": 0.06, "LDA": -0.11, "RPBE": 0.28, "the_methods_agree_in_sign": "no", "PBEsol_on_a_finer_k-mesh": 0.07}}}, "polarised_upwards": {"outcome": "It stays polar, with 100% of the bulk's polarisation across its middle.", "between_the_outermost_cation_planes_A": 17.39, "barriers_at_the_bottom_and_top_eV": {"HSE06's edges on r²SCAN+rVV10's line-up": {"for_electrons": [1.18, 1.25], "for_holes": [3.01, 2.94]}, "r²SCAN+rVV10": {"for_electrons": [0.84, 0.91], "for_holes": [2.44, 2.37]}, "PBEsol": {"for_electrons": [0.61, 0.65], "for_holes": [2.18, 2.14]}, "LDA": {"for_electrons": [0.56, 0.59], "for_holes": [2.18, 2.16]}, "RPBE": {"for_electrons": [0.72, 0.78], "for_holes": [2.21, 2.16]}, "TASK": {"for_electrons": [1.16, 1.26], "for_holes": [2.76, 2.66]}, "PBEsol_on_a_finer_k-mesh": {"for_electrons": [0.61, 0.66], "for_holes": [2.18, 2.13]}}, "upward_field_in_the_film_MV_per_cm": {"r²SCAN+rVV10": 0.4, "PBEsol": 0.2, "LDA": 0.1, "RPBE": 0.3, "TASK": 0.6}, "r²SCAN+rVV10_in_the_middle": {"upward_polarisation_of_its_structure_at_no_field_uC_per_cm2": 106.1, "upward_displacement_field_uC_per_cm2": 106.3, "strain_across_the_film_percent": 0.1}, "r²SCAN+rVV10_cation_planes_from_the_bottom": {"height_A": [0.0, 2.49, 4.98, 7.46, 9.95, 12.42, 14.88, 17.39], "cations'_offset_above_their_layer's_anions_A": [0.49, 0.5, 0.51, 0.51, 0.5, 0.49, 0.5, 0.53], "that_offset_in_the_bulk_A": [0.5, 0.5, 0.5, 0.5, 0.5, 0.5, 0.5, 0.5], "states_at_the_Fermi_level_per_eV_and_cation": [0.023, 0.0031, 0.00046, 0.0001, 0.00011, 0.00058, 0.0045, 0.048], "cations'_mean_Bader_charge_e": [2.22, 2.23, 2.22, 2.23, 2.23, 2.23, 2.23, 2.1]}, "r²SCAN+rVV10_interfaces": {"bottom": {"outermost_cations_to_the_electrode's_first_plane_A": 2.58, "that_plane's_buckling_A": 0.87, "outermost_non-metals'_heights_beyond_those_cations_A": {"N": [0.32, 0.56, 0.58]}, "contacts_from_the_film_to_the_electrode": [{"pair": "N–Al", "per_nm2": 10.9, "shortest_and_mean_A": [1.92, 1.95]}, {"pair": "Sc–Al", "per_nm2": 14.5, "shortest_and_mean_A": [2.94, 3.24]}], "Bader_charge_of_the_electrode's_nearer_half_e_per_nm2": 5.56, "outermost_non-metals'_mean_Bader_charges_e": {"N": -2.29}, "search": "PET-MAD relaxed 192 structures, and DFT tried 4. In J/m² over the chosen one they had 0.00, 0.16, 0.41, 0.45 in r²SCAN+rVV10, roughly, and 0.00, 0.07, 0.30, 0.31 on PET-MAD."}, "top": {"outermost_cations_to_the_electrode's_first_plane_A": 2.94, "that_plane's_buckling_A": 0.18, "outermost_non-metals'_heights_beyond_those_cations_A": {"H": [1.43], "N": [-0.55, -0.54, -0.51]}, "contacts_from_the_film_to_the_electrode": [{"pair": "H–Al", "per_nm2": 3.6, "shortest_and_mean_A": [1.62, 1.62]}, {"pair": "Sc–Al", "per_nm2": 10.9, "shortest_and_mean_A": [3.16, 3.19]}], "Bader_charge_of_the_electrode's_nearer_half_e_per_nm2": -0.18, "outermost_non-metals'_mean_Bader_charges_e": {"H": -0.86, "N": -2.23}, "search": "PET-MAD relaxed 192 structures, and DFT tried 4. In J/m² over the chosen one they had 0.00, 0.10, 0.08, 0.07 in r²SCAN+rVV10, roughly, and 0.00, 0.14, 0.16, 0.24 on PET-MAD."}}, "r²SCAN+rVV10_structure": {"formula": "N24Sc8Al36H1", "cell_A": [[5.636, 0.0, 0.0], [-2.818, 4.905, 0.0], [0.664, 2.424, 32.421]], "atoms_x_y_z_A": "Al 1.51 0.78 -5.15; Al 2.82 3.17 -5.13; Al 4.23 0.82 -5.13; Al 0.02 3.23 -4.73; Al -2.76 4.87 -3.15; Al 1.60 2.62 -2.45; Al 4.33 2.12 -2.44; Al 2.49 0.02 -2.28; N 1.78 3.04 -0.58; N -1.03 1.85 -0.56; N -0.66 4.89 -0.32; Sc 2.80 4.89 -0.21; Al 2.87 1.68 0.10; Al 0.05 3.20 0.11; N 2.94 1.78 1.96; N 0.12 3.10 1.97; N 2.70 4.89 2.03; Sc -0.87 4.89 2.41; Al -0.91 1.65 2.53; Al 1.91 3.24 2.53; N -0.98 1.75 4.41; N 1.84 3.13 4.41; N -0.77 4.89 4.59; Sc 2.80 4.89 4.95; Al 0.05 3.22 5.00; Al 2.87 1.67 5.00; N 0.13 3.11 6.88; N 2.95 1.77 6.88; N 2.72 4.89 7.11; Sc -0.83 4.89 7.42; Al -0.91 1.67 7.49; Al 1.90 3.21 7.49; N 1.83 3.11 9.36; N -0.99 1.77 9.37; N -0.76 4.89 9.60; Sc 2.78 4.89 9.89; Al 0.06 3.20 9.98; Al 2.87 1.68 9.98; N 0.14 3.09 11.85; N 2.95 1.79 11.85; N 2.70 4.89 12.07; Sc -0.82 4.89 12.30; Al -0.92 1.68 12.46; Al 1.90 3.20 12.49; N -0.99 1.79 14.34; N 1.83 3.10 14.39; N -0.72 4.89 14.42; Sc 0.02 0.01 14.76; Al 0.02 3.24 14.94; Al 2.88 1.62 14.94; N 2.93 1.72 16.84; N 0.07 3.14 16.86; N 5.56 0.01 16.88; Al 1.92 3.25 17.20; Al -0.91 1.62 17.41; Sc -0.89 4.90 17.57; H 1.89 3.23 18.82; Al 3.48 0.79 20.25; Al -0.78 3.25 20.32; Al 0.65 0.79 20.34; Al 2.06 3.23 20.43; Al -0.74 4.86 22.64; Al 2.07 4.89 22.65; Al 3.50 2.39 22.66; Al 0.66 2.42 22.73; Al -2.14 4.03 24.93; Al -0.75 1.56 25.03; Al 2.11 1.58 25.03; Al 0.69 4.06 25.06"}}, "polarised_downwards": {"outcome": "It stays polar, with 101% of the bulk's polarisation across its middle.", "between_the_outermost_cation_planes_A": 17.43, "barriers_at_the_bottom_and_top_eV": {"HSE06's edges on r²SCAN+rVV10's line-up": {"for_electrons": [1.52, 1.35], "for_holes": [2.75, 2.92]}, "r²SCAN+rVV10": {"for_electrons": [1.19, 1.01], "for_holes": [2.17, 2.35]}, "PBEsol": {"for_electrons": [0.91, 0.78], "for_holes": [1.96, 2.09]}, "LDA": {"for_electrons": [0.85, 0.74], "for_holes": [1.97, 2.09]}, "RPBE": {"for_electrons": [1.04, 0.89], "for_holes": [1.98, 2.12]}, "TASK": {"for_electrons": [1.56, 1.31], "for_holes": [2.44, 2.69]}, "PBEsol_on_a_finer_k-mesh": {"for_electrons": [0.87, 0.71], "for_holes": [2.0, 2.16]}}, "upward_field_in_the_film_MV_per_cm": {"r²SCAN+rVV10": -1.0, "PBEsol": -0.7, "LDA": -0.6, "RPBE": -0.8, "TASK": -1.4}, "r²SCAN+rVV10_in_the_middle": {"upward_polarisation_of_its_structure_at_no_field_uC_per_cm2": -107.6, "upward_displacement_field_uC_per_cm2": -108.1, "strain_across_the_film_percent": 0.1}, "r²SCAN+rVV10_cation_planes_from_the_bottom": {"height_A": [0.0, 2.52, 4.99, 7.47, 9.95, 12.44, 14.93, 17.43], "cations'_offset_above_their_layer's_anions_A": [-0.55, -0.5, -0.51, -0.51, -0.51, -0.52, -0.51, -0.48], "that_offset_in_the_bulk_A": [-0.5, -0.5, -0.5, -0.5, -0.5, -0.5, -0.5, -0.5], "states_at_the_Fermi_level_per_eV_and_cation": [0.065, 0.01, 0.00078, 0.00024, 9.7e-05, 0.00057, 0.0036, 0.034], "cations'_mean_Bader_charge_e": [2.05, 2.23, 2.23, 2.23, 2.23, 2.23, 2.23, 2.22]}, "r²SCAN+rVV10_interfaces": {"bottom": {"outermost_cations_to_the_electrode's_first_plane_A": 2.7, "that_plane's_buckling_A": 0.07, "outermost_non-metals'_heights_beyond_those_cations_A": {"N": [-0.57, -0.56, -0.51]}, "contacts_from_the_film_to_the_electrode": [{"pair": "Al–Al", "per_nm2": 3.6, "shortest_and_mean_A": [2.74, 2.74]}, {"pair": "Sc–Al", "per_nm2": 10.9, "shortest_and_mean_A": [3.06, 3.12]}], "Bader_charge_of_the_electrode's_nearer_half_e_per_nm2": -2.92, "outermost_non-metals'_mean_Bader_charges_e": {"N": -2.24}, "search": "PET-MAD relaxed 192 structures, and DFT tried 2. In J/m² over the chosen one they had 0.01, 0.00 in r²SCAN+rVV10, roughly, and -0.04, 0.00 on PET-MAD."}, "top": {"outermost_cations_to_the_electrode's_first_plane_A": 2.6, "that_plane's_buckling_A": 1.02, "outermost_non-metals'_heights_beyond_those_cations_A": {"H": [2.54], "N": [0.32, 0.56, 0.57]}, "contacts_from_the_film_to_the_electrode": [{"pair": "H–Al", "per_nm2": 10.9, "shortest_and_mean_A": [1.76, 1.79]}, {"pair": "N–Al", "per_nm2": 10.9, "shortest_and_mean_A": [1.91, 1.92]}, {"pair": "Al–Al", "per_nm2": 3.6, "shortest_and_mean_A": [2.88, 2.88]}, {"pair": "Sc–Al", "per_nm2": 14.5, "shortest_and_mean_A": [3.04, 3.19]}], "Bader_charge_of_the_electrode's_nearer_half_e_per_nm2": 9.35, "outermost_non-metals'_mean_Bader_charges_e": {"H": -1.03, "N": -2.28}, "search": "PET-MAD relaxed 192 structures, and DFT tried 4. In J/m² over the chosen one they had 0.00, 0.13, 0.00, 0.15 in r²SCAN+rVV10, roughly, and -0.09, -0.05, 0.00, 0.01 on PET-MAD."}}, "r²SCAN+rVV10_structure": {"formula": "N24Sc8Al36H1", "cell_A": [[5.636, 0.0, 0.0], [-2.818, 4.905, 0.0], [-1.131, -0.002, 32.451]], "atoms_x_y_z_A": "Al -0.36 0.83 -7.45; Al -1.78 3.27 -7.44; Al 2.43 0.83 -7.43; Al 1.04 3.26 -7.33; Al 3.85 0.02 -5.08; Al 1.03 0.01 -5.05; Al 2.44 2.44 -5.02; Al -0.39 2.46 -5.00; Al -0.40 4.13 -2.72; Al 2.45 4.09 -2.71; Al 1.04 1.66 -2.70; Al 3.89 1.67 -2.65; Sc 0.91 4.83 -0.04; Al 3.75 3.18 0.01; Al 0.93 1.56 0.04; N -2.68 4.81 0.51; N -0.09 3.06 0.56; N 2.73 1.69 0.57; Al -0.03 3.16 2.46; Al 2.79 1.59 2.47; Sc 2.84 4.82 2.63; N 0.75 4.82 2.93; N 1.01 1.72 3.06; N 3.83 3.02 3.07; Al 3.75 3.13 4.95; Al 0.93 1.61 4.95; Sc 0.84 4.82 5.07; N -2.69 4.82 5.35; N 2.70 1.71 5.56; N -0.11 3.03 5.57; Al 2.78 1.60 7.44; Al -0.04 3.14 7.44; Sc -2.77 4.82 7.53; N 0.77 4.82 7.84; N 3.83 3.04 8.05; N 1.01 1.70 8.05; Al 3.74 3.14 9.93; Al 0.93 1.60 9.93; Sc 0.84 4.82 10.00; N -2.71 4.82 10.31; N 2.70 1.70 10.54; N -0.12 3.04 10.54; Al 2.78 1.60 12.42; Al -0.04 3.14 12.42; Sc 2.85 4.82 12.46; N 0.78 4.82 12.83; N 3.81 3.06 13.01; N 0.99 1.68 13.01; Al 3.74 3.17 14.89; Al 0.92 1.57 14.89; Sc 0.88 4.82 15.01; N -2.68 4.82 15.41; N 2.71 1.71 15.46; N -0.11 3.03 15.46; Al 2.77 1.61 17.31; Al -0.05 3.13 17.32; Sc 2.85 4.82 17.66; N 0.68 4.82 17.75; N 1.04 1.77 17.99; N 3.86 2.97 18.00; Al 3.23 0.02 19.67; Al 1.29 1.95 19.88; Al 3.96 2.66 19.88; H 0.01 3.24 19.97; Al 2.73 4.81 20.69; Al 2.74 1.66 22.60; Al -0.05 1.67 22.65; Al -1.45 4.04 22.73; Al 1.27 4.11 22.74"}}, "notes_on_the_results": {"doubts": ["With the film polarised upwards, the bottom electrode's plane 1, counted from the film, rearranged, with atoms 0.4 Å (rms) from its crystal's sites.", "With the film polarised downwards, the top electrode's plane 1, counted from the film, rearranged, with atoms 0.5 Å (rms) from its crystal's sites.", "In the capacitor that it's compared with, the bottom electrode's plane 1, counted from the film, rearranged, with atoms 0.4 Å (rms) from its crystal's sites."]}, "run_times": ["r²SCAN+rVV10 relaxation of the film's bulk crystal in VASP (12 atoms): 1,844 s on 32 vCPUs (AMD EPYC).", "r²SCAN+rVV10, PBEsol, LDA, RPBE, TASK band edges of the film's bulk crystal in VASP (12 atoms): 82 s on 32 vCPUs (Intel Xeon).", "HSE06 band edges of the film's bulk crystal in VASP (12 atoms): 927 s on 32 vCPUs (AMD EPYC).", "r²SCAN+rVV10 Berry phases and PBEsol optical permittivity of the film's bulk crystal in VASP (12 atoms): 672 s on 32 vCPUs (AMD EPYC).", "r²SCAN+rVV10 relaxation of an electrode's bulk crystal in VASP (4 atoms): 194 s on 16 vCPUs (AMD EPYC).", "r²SCAN+rVV10 relaxation and single points of a molecule in VASP (2 atoms): 117 s on 16 vCPUs (AMD EPYC).", "search for an interface's structure with the learned potential PET-MAD, 4 runs (44 to 45 atoms): 174 to 283 s each on 32 vCPUs (AMD EPYC, Intel Xeon).", "first relaxation of a capacitor with the learned potential PET-MAD, 16 runs (56 to 69 atoms): 9 to 21 s each on 8 vCPUs (AMD EPYC, Intel Xeon).", "r²SCAN+rVV10 relaxation of a capacitor in VASP, with steps from PET-MAD, 16 runs (56 to 69 atoms): 492 to 1,041 s each on 32 vCPUs (AMD EPYC, Intel Xeon).", "r²SCAN+rVV10 single point of a capacitor in VASP, with Bader charges by critic2, 3 runs (68 to 69 atoms): 266 to 320 s each on 32 vCPUs (AMD EPYC, Intel Xeon).", "PBEsol, LDA, RPBE single points of a capacitor in VASP, 3 runs (68 to 69 atoms): 239 to 289 s each on 32 vCPUs (AMD EPYC).", "PBEsol single point of a capacitor in VASP, 3 runs (68 to 69 atoms): 233 to 318 s each on 32 vCPUs (AMD EPYC).", "r²SCAN+rVV10 single point of a capacitor with spin in VASP, 3 runs (68 to 69 atoms): 531 to 739 s each on 32 vCPUs (AMD EPYC, Intel Xeon).", "TASK single point of a capacitor in VASP, 3 runs (68 to 69 atoms): 276 to 388 s each on 32 vCPUs (AMD EPYC).", "r²SCAN+rVV10 band edges and Berry phase of a crystal that repeats the film's middle in VASP, 3 runs (12 atoms): 78 to 90 s each on 32 vCPUs (AMD EPYC, Intel Xeon)."]}